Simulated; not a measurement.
{"fragment": "CH3C(CH2)CH2", "formula": "C4H7", "face": "RhAl(110)", "about": "Part of a network of reactions for the thermal atomic layer deposition of RhAl on itself. The slab was cut from the crystal at rev-vdW-DF2's lattice (a = 2.990 Å), and is 6.4 Å thick, with its lowest 50% of atoms held and Al and Rh outermost. In rev-vdW-DF2 it had the lowest surface energy of 8 endings of 5 low-index faces that aren't polar, each in its smallest cell, at chemical potentials midway between those of the film's equilibria with its two neighbouring solids. In rev-vdW-DF2's tests of this slab with Cl, CO and an adatom, a finer k-mesh than the energies' moved an energy of adsorption by up to 0.04 eV (2.3%), a wider cell (where the site was the same) by 0.009 eV (0.5%), and more held layers by 0.06 eV (3.7%), where the percentages are of those energies' mean size.", "method": "Plane-wave PAW DFT. rev-vdW-DF2 made the structures and vibrations, from starts that learned potentials proposed, and r²SCAN+rVV10, optB88-vdW and RPBE are single points on those structures. optB88-vdW is close kin to rev-vdW-DF2, so their agreement shows little, and RPBE has no dispersion, so it binds large fragments too weakly. A star marks what is adsorbed. Each fragment is alone in its cell on a clean face, where a film that grows is crowded and rough. Energies are electronic, with no zero-point energy unless they say so. The slab is Al32Rh32, with its lowest 32 atoms held, in a cell of 1.01 nm² by 22.5 Å, with a dipole correction. Its k-mesh is 2×2 shifted for structures and 3×3 for energies, which are extrapolated from a Gaussian smearing of 0.2 eV. Each energy had a search for lower electronic states. rev-vdW-DF2's also tested for a magnet, and the other methods have spin only where it found one. Free molecules and solids were relaxed in rev-vdW-DF2 too, in cells and meshes of their own, and each method has one cutoff for them and the slab. Atoms count as bonded within 1.22 times the sum of their covalent radii plus 0.1 Å, and hollows of different stacking aren't told apart. Wavenumbers are with the slab held still, so by the reduced mass the stretch of a bond to one of its atoms is too low, by up to about half where that atom is much the lighter.", "search": "The learned potential PET-MAD relaxed 112 starts, which were made by docking it at random sites. It then tried 64 changes to the lowest. Another learned potential relaxed 144 more starts. DFT relaxed 5 of the proposed structures.", "known_errors": ["Against 9 binding energies of H, O and small molecules on Ru, Rh and Ir, derived from measurements, the mean absolute error was 0.33 eV (29% of the mean size) in rev-vdW-DF2, 0.49 (43%) in r²SCAN+rVV10, 0.33 (29%) in optB88-vdW and 0.29 (25%) in RPBE. In rev-vdW-DF2, all of them were too strong. RPBE's error is mostly that of NH₃ and two alkanes, which it binds too weakly or not at all. In rev-vdW-DF2, 7 differences between them of over 0.2 eV (0.61 on average) were 25% off, and 100% had the right sign. So rev-vdW-DF2 missed our pass mark (0.2 eV and 25%, with differences under 50% off and 85% right in sign). Trends between faces are barely tested. No measured case had a halogen, a precursor or a large ligand, or was on Mo or a compound.", "A random 75 early fragments were searched again, about three times as hard and from another seed. In rev-vdW-DF2 that found a state over 0.1 eV lower (3% of a mean formation energy) in 6 of them, by at most 0.8 eV. The larger ones among them had had about 50 to 65 starts on PET-MAD, where later ones have 112."], "first_starts_that_became_something_else_on_PET-MAD": {"cyclo[C(CH3)CH2CH2]*": 1}, "formation_energy_eV": {"reaction": "4 CH4(g) → CH3C(CH2)CH2* + 4.5 H2(g)", "rev-vdW-DF2": 2.75, "r²SCAN+rVV10": 3.05, "optB88-vdW": 2.78, "RPBE": 4.19, "range": "1.44 eV, 45% of their mean size (0.30 eV without RPBE)", "signs": "agree"}, "in_rev-vdW-DF2": {"bonded": "C to 1 Rh (×3)", "bonds_to_the_slab_Å": {"C1–Rh(s)": [2.23], "C4–Rh(s)": [2.5], "C5–Rh(s)": [2.2]}, "own_bonds_Å": {"C1–C4": 1.42, "C4–C5": 1.46, "C4–C8": 1.51}, "bader_charge_e": -0.23, "bader_charges_e": {"C1": -0.14, "C4": -0.06, "C5": -0.13, "C8": 0.0}, "work_function_eV": {"clean": 5.05, "with_it": 4.37}, "d_band_centre_of_the_bonded_atoms_when_clean_eV": -1.61, "largest_move_of_a_slab_atom_Å": 0.19, "wavenumbers_cm-1": "57 83 105 185 257 295 360 401 415 529 686 759 806 888 955 968 974 1011 1036 1264 1320 1358 1412 1421 1440 1462 2908 2954 2964 2992 3007 3047 3083", "poses_and_their_eV_above_it_on_the_structures_mesh": [["C to 1 Rh (×3)", 0.0], ["C to 1 Al (×2); C to 1 Rh", 0.38]], "structure_Å": "C1 0.00 0.00 2.18; H2 -0.97 0.49 2.33; H3 0.84 0.53 2.62; C4 0.03 -1.42 2.22; C5 -1.19 -2.23 2.09; H6 -2.10 -1.68 2.38; H7 -1.13 -3.19 2.61; C8 1.22 -2.09 2.86; H9 1.39 -3.13 2.51; H10 1.01 -2.15 3.94; H11 2.16 -1.53 2.72; Rh(s) 0.39 -0.33 0.00; Rh(s) -1.32 -2.71 -0.05"}, "run_times": ["a search for a fragment's poses with the learned potential PET-MAD (75 atoms): 292 s on 16 vCPUs (AMD EPYC).", "relaxations with a learned potential, and not DFT (75 atoms): 17 s on one shared H100.", "rev-vdW-DF2 relaxation of a slab, 6 runs (64 to 75 atoms): 21 to 277 s each on 16 vCPUs (AMD EPYC, Intel Xeon).", "rev-vdW-DF2 single point on a slab, with a search for lower electronic states, 3 runs (64 to 75 atoms): 12 to 394 s each on 16 vCPUs (AMD EPYC, Intel Xeon).", "r²SCAN+rVV10 single point on a slab, with a search for lower electronic states, 2 runs (64 to 75 atoms): 55 to 681 s each on 16 vCPUs (AMD EPYC, Intel Xeon).", "optB88-vdW single point on a slab, with a search for lower electronic states, 2 runs (64 to 75 atoms): 19 to 39 s each on 16 vCPUs (AMD EPYC).", "RPBE single point on a slab, with a search for lower electronic states, 2 runs (64 to 75 atoms): 16 to 182 s each on 16 vCPUs (AMD EPYC, Intel Xeon).", "rev-vdW-DF2 force constants of an adsorbate by finite differences in the DFT code, 2 runs (75 atoms): 256 to 309 s each on 16 vCPUs (AMD EPYC)."]}